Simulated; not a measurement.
{"film": "amorphous Ga–Zn oxide (Ga:Zn = 1:2)", "defect": "one H in an oxygen vacancy", "method": "Plane-wave PAW DFT in VASP 6.6.1, with the potentials In_d, Ga_d_GW, Zn, O and H, at 450 eV, in a periodic amorphous cell of about 72 metal atoms, made self-consistent at the one k-point (¼, ¼, ¼). Each run begins with a rough one in PBEsol, which in a charged cell gives a BRMIX warning, as it starts from neutral atoms. Every run is a single point at a structure that r²SCAN relaxed in our DFT code, in a cell that a learned potential had quenched. A defect's structure is a minimum from a search about one site. It needn't be the lowest there, nor its charge the stable one. The cell has one defect for about 100 O, and a uniform background cancels any charge. Its O are matched to the perfect film's by the least movement, which also names any vacant site, and a distance from the defect is from the nearest of that site and its H. r²SCAN and LAK are meta-GGAs, and HSE06 is a screened hybrid. A quadrupole coupling, as NMR sees it, is C_Q = eQV_zz/h, where V_zz is the largest principal value in size of the electric field gradient at the nucleus, with the atoms at rest and no spin. η is that tensor's asymmetry, from 0 to 1, and near 1 the sign of C_Q means little. Q is 2.85783 for ²H, −25.58 for ¹⁷O, 772 for ¹¹⁵In, 107 for ⁷¹Ga and 122 for ⁶⁷Zn, in mb (Pyykkö, Mol. Phys. 116, 1328, 2018), the last good to 8%. The cores are frozen, so their polarisation is left out. The atoms described are any H, any hydroxyl's O, the nearest metal to any H on metal and, where electrons are trapped, the nearby metal or pair of metals whose spheres gain most s electrons in r²SCAN. Beside an H, those must also match the metals that hold the electrons in our DFT code. If that leaves no O or no metal, the most changed one is added, which is that within 4 Å whose 1s level the defect moves most, up or down. In, Ga and Zn count as bonded to O within 2.65, 2.35 and 2.5 Å, and to H within 2.45, 2.2 and 2.25, and H to O within 1.3.", "film's_making": "The film is modelled by 7 cubic, periodic and stoichiometric cells of 156 atoms, with no surface and no hydrogen of their own. A learned potential cooled each from a melt, at 30 K/ps from 1,900 to 700 K, at no pressure. Most compositions were cooled more slowly, but those like this one then tend to crystallise. 1 more of this film's cells was dropped for beginning to crystallise. r²SCAN relaxed the cells to zero pressure, though a cube keeps a shear stress of about 1 GPa, and aged them: it put a vacancy (neutral, and +2) or a proton at each O, or a hydride beside each metal atom, relaxed, undid that and relaxed again, and kept any form that was over 0.04 eV lower with no O–O or metal–metal bond. A wider search can still find lower ones. A sputtered or ALD film isn't made so, and its structure may differ.", "known_errors": "Against PySCF's r²SCAN with all electrons in 11 small molecules, the gradients at In, Ga and Zn were on average 10 to 12% too small with the usual potentials, and 2 to 4% with semicore ones, which free the next s and p shells. With either they were about 4% too small at O, and 3% too large at H. In four cells of amorphous InGaZnO₄, semicore potentials raised In's by 10%, Ga's by 9% and Zn's by 4%. No value here is corrected for that. In five defects' cells with the usual potentials, a cutoff of 600 eV or four k-points moved an element's in r²SCAN by under 1% on average. No larger cell was tried, and no second code has repeated a film.", "lab_check": "Against seven measured couplings of Zn, Ga and O in crystalline oxides and hydroxides, r²SCAN's median miss was 20%, which misses our bar of 15%, LAK's 20% and HSE06's 18%. r²SCAN's were 20 to 26% too small at three Ga, 43% at the one Zn, and up to 17% too large at three O. With semicore potentials, which we tried afterwards, its median miss was 18%. We found none at In or H, or in a film.", "series": "Quadrupole couplings: single H atoms in oxygen vacancies in amorphous Ga–Zn oxide (Ga:Zn = 1:2)", "cell": {"name": "cell 3, site 96", "atoms_with_no_defect": "Ga24 Zn48 O84", "side_Å": 12.61, "film's_density_g/cm³": 5.14}, "charge": "+1", "hydrogen_is": "H on metal", "metals_about_the_vacant_site_in_the_perfect_film": "GaZn3", "atoms_within_4_Å_of_the_defect_or_described_below,_by_their_numbers_in_this_cell,_xyz_in_Å": "the vacant site: -0.96 0.46 0.06; H 155: 0.00 0.00 0.00; Zn 37: -0.88 -0.85 1.16; Zn 27: 1.19 -0.45 -1.15; Zn 35: -3.21 0.52 -0.24; Zn 56: -1.15 2.77 0.91; O 97: -2.93 -1.09 0.84; O 122: -2.81 2.41 0.22; O 78: -2.78 0.47 -2.12; O 126: -0.71 -2.74 0.78; O 132: 2.44 1.08 -1.23; O 89: 0.15 -0.76 -2.84; O 115: -0.72 -0.18 2.93; O 81: 0.66 3.10 0.38; O 120: 2.18 -2.19 -0.90; Zn 46: 2.36 2.19 0.43; Ga 8: -1.77 -0.84 -2.81; Zn 33: 0.68 -3.25 -0.37; O 136: -1.72 -2.38 -1.84; O 151: 2.94 1.26 2.00; O 105: -0.64 3.12 2.77; Zn 55: -2.46 -3.08 -0.24; Zn 60: -0.13 1.36 3.77", "about_this_form": ["The film doesn't go back once this defect is undone, so its changes include a lasting rearrangement."], "nuclei": [{"nucleus": "²H of atom 155", "is": "an H on metal", "neighbours_(and_how_many_O_each_metal_has)": "Zn at 1.68 Å (3 O), Zn at 1.72 Å (3 O); nearest O at 2.94 and 2.94 Å", "C_Q_MHz": {"r²SCAN": 0.065, "LAK": 0.067, "HSE06": 0.068}, "η": {"r²SCAN": 0.26, "LAK": 0.26, "HSE06": 0.26}}, {"nucleus": "¹⁷O of atom 89", "is": "the most changed O within 4 Å", "neighbours_(and_how_many_O_each_metal_has)": "Ga at 1.91 Å (4 O), Zn at 2.01 Å (3 O), Zn at 2.01 Å (4 O), Zn at 2.01 Å (4 O)", "from_the_defect_Å": 2.94, "in_the_perfect_film": "Ga at 1.81 Å (4 O), Zn at 1.93 Å (4 O), Zn at 2.02 Å (5 O), Zn at 2.10 Å (5 O)", "moved_from_there_Å": 1.4, "in_the_perfect_film_in_r²SCAN": {"C_Q_MHz": 3.33, "η": 0.86}, "C_Q_MHz": {"r²SCAN": 2.13, "LAK": 2.15, "HSE06": 2.15}, "η": {"r²SCAN": 0.75, "LAK": 0.67, "HSE06": 0.82}}, {"nucleus": "⁶⁷Zn of atom 37", "is": "the nearest metal to an H on metal", "neighbours": "O at 1.90, 1.94 and 2.09 Å; H at 1.68 Å; nearest metal Zn at 3.04 Å", "from_the_defect_Å": 1.68, "in_the_perfect_film": "O at 1.87, 1.92, 1.95 and 2.09 Å; nearest metal Zn at 2.95 Å", "moved_from_there_Å": 0.53, "in_the_perfect_film_in_r²SCAN": {"C_Q_MHz": 23.7, "η": 0.74}, "C_Q_MHz": {"r²SCAN": -19.8, "LAK": -19.8, "HSE06": -20.3}, "η": {"r²SCAN": 0.94, "LAK": 0.98, "HSE06": 0.96}}], "other_atoms_within_4_Å": {"columns": "the atom (and its neighbours), its distance from the defect in Å, C_Q in MHz in the perfect film in r²SCAN, the same here in r²SCAN, LAK and HSE06, and η here in r²SCAN", "rows": ["Zn 27 (3 O and 1 H, was 5 O) 1.72 19.6 7.0 7.1 7.0 0.77", "Zn 35 (4 O, was 5 O) 2.27 -20.8 16.7 17.1 17.0 0.43", "Zn 56 (3 O, was 4 O) 2.47 -19.6 48.0 48.7 48.9 0.72", "O 97 (GaZn3) 2.62 -3.62 -5.24 -4.98 -5.43 0.26", "O 122 (Zn4) 2.70 2.48 3.71 3.45 3.84 0.12", "O 78 (GaZn2) 2.84 4.41 5.55 5.08 5.78 0.24", "O 126 (Zn4) 2.94 -1.30 1.50 1.41 1.55 0.91", "O 132 (GaZn3) 2.94 -2.64 -0.78 -0.78 -0.74 0.10", "O 115 (Zn3) 2.95 4.87 5.38 4.87 5.58 0.27", "O 81 (GaZn3) 3.11 -2.66 3.22 2.99 3.36 0.56", "O 120 (Zn4) 3.22 -1.60 -2.27 -2.08 -2.37 0.88", "Zn 46 (4 O) 3.25 12.9 -14.0 -14.1 -14.5 0.40", "Ga 8 (4 O) 3.25 -21.8 -21.9 -21.9 -22.8 0.48", "Zn 33 (3 O, was 4 O) 3.34 20.1 56.7 57.7 57.2 0.01", "O 136 (Ga2Zn, was GaZn3) 3.47 -3.86 2.46 2.21 2.65 0.51", "O 151 (GaZn2) 3.77 4.54 4.61 4.15 4.82 0.47", "O 105 (GaZn3) 3.81 -2.52 -2.39 -2.25 -2.51 0.15", "Zn 55 (5 O) 3.85 28.0 22.7 23.1 22.9 0.77", "Zn 60 (4 O) 3.90 37.8 -37.6 -37.8 -39.5 0.88"]}, "run_times": ["r²SCAN ground state, with core levels and field gradients, in VASP, 2 runs (156 atoms): 485 to 785 s each on 16 vCPUs (AMD EPYC).", "LAK ground state, with core levels and field gradients, in VASP (156 atoms): 552 s on 16 vCPUs (AMD EPYC).", "HSE06 ground state, with core levels and field gradients, in VASP (156 atoms): 2,721 s on 16 vCPUs (AMD EPYC)."]}